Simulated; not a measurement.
{"formula": "NiInTeO6", "space_group": "P4_2nm", "property": "a calculation that gave no result", "of": {"calculation": "magnetocrystalline anisotropy", "settings": {"functional": "r2SCAN", "self-consistent": false}}, "method": {"name": "magnetocrystalline anisotropy, for the crystal as relaxed in r²SCAN+U (U = 2.4 eV on Ni)", "program": "dft"}, "notes": ["The remaining notes are on the crystal's structure and ground state.", "In our tests on oxides, the gap in r²SCAN with a U missed measured ones by 0.5 eV on average, and was about as often too wide as too narrow.", "r²SCAN+U can choose the wrong magnetic order, or give one to a crystal that really has none."], "caution": "The crystal's structure or ground state is in some doubt; see the notes after the results.", "structure": {"cell": {"a": 4.724, "c": 9.162}, "sites": [["Ni", "2a", 0, 0, 0], ["In", "2a", 0, 0, 0.3336], ["Te", "2a", 0, 0, 0.6661], ["O", "4c", 0.1776, 0.1776, 0.8349], ["O", "4c", 0.196, 0.196, 0.5166], ["O", "4c", 0.2053, 0.2053, 0.1597]], "relaxed_in": "r²SCAN+U (U = 2.4 eV on Ni)", "starting_structure": "a calculated one from the Alexandria database"}, "ground_state": {"method": "r²SCAN+U", "program": "dft", "energy_above_hull_meV_per_atom": 99, "magnetic_order": "antiferromagnetic"}, "notes_on_the_results": {"notes": ["The anisotropy is not settled, since second variation couldn't be solved, and self-consistent runs alone aren't made for an order of so low a symmetry. The finest k-mesh has 32 points, with a smearing of 0.05 eV.", "The remaining notes are on the crystal's structure and ground state.", "The ground state's band edges weren't searched for again with spin–orbit coupling, so its gap with that may be too wide."]}, "run_times": {"this_calculation": ["r²SCAN single point with force-theorem magnetic anisotropy, stopped by an error (36 atoms, 32 k-points, spin-polarised): 2.7 min on 16 vCPUs (AMD EPYC).", "r²SCAN single point (36 atoms, 32 k-points, spin-polarised): 52 s on 16 vCPUs (AMD EPYC).", "pymatgen, Ewald sums of magnetic dipoles: 1 s on 4 vCPUs (Intel Xeon).", "Together these used 57 vCPU-minutes."]}}